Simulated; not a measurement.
{"formula": "TbH2I", "space_group": "R-3m", "property": "relaxed structure and formation energy", "method": {"name": "r²SCAN+rVV10", "program": "our DFT code", "known_error": "On layered crystals in our tests, it missed measured formation enthalpies by 0.08 eV per atom and volumes by 1.9% on average. Its competing phases and elements may have used any of our builds. Put on one zero, their energies agreed within 0.13 meV per atom in nine of ten, but about one magnetic run in fifty ended in another state."}, "notes": ["A learned potential took the relaxation's first steps, and DFT finished it. No distortion of lower symmetry was looked for, except any that an order of spins or orbitals brings, so the crystal may be unstable against one.", "The values with spin–orbit coupling rest on a further run, with no atom moved. All the others leave it out. In our tests on six compounds, our DFT code and VASP differed by 0.01 eV per atom on average in the coupling's effect on the formation energy.", "The hull is built from a list of measured and predicted phases of these elements, in the same method. Most of those were relaxed by a learned potential and then loosely by DFT, which in a few left the potential's cell as it was.", "The formation energy leaves out zero-point energy, which matters with so much hydrogen.", "A label such as H1 counts that element's sites, in the structure's order.", "Our list of phases has no other structure of this formula, so none was compared.", "Tb is calculated as trivalent, with its 4f electrons held in the core, so their moment and levels are left out. Its PAW file is pslibrary's, regenerated with an added f projector that was set by agreement with VASP.", "Holding 4f in the core leaves false steps in formation energy from one lanthanide to the next. The energy above the hull mostly cancels these steps. A frozen 4f shell overstates the lanthanides' contraction. In our r²SCAN tests against measured cells, insulators' volumes were typically 2% too large with Pr or Nd and 1 to 2% too small with Dy to Tm, against 0.5% too large with Y, La or Lu.", "The gap in r²SCAN+rVV10 is typically 20 to 30% too narrow, by our tests.", "Its values with spin–orbit coupling are our DFT code's without it, plus the changes that VASP finds in r²SCAN, since our DFT code can't add it with our PAW files that hold 4f electrons in the core."], "structure": {"cell": {"a": 3.856, "c": 33.112}, "sites": [["Tb", "6c", 0, 0, 0.1188], ["H", "6c", 0, 0, 0.1861], ["H", "6c", 0, 0, 0.4569], ["I", "6c", 0, 0, 0.2798]], "relaxed_in": "r²SCAN+rVV10", "before_relaxation": {"source": "a calculated one, made by putting other elements into a structure from the Materials Project or the Crystallography Open Database and relaxing it with the learned potential PET-OMat", "space_group": "R-3m", "cell": {"a": 3.878, "c": 34.579}, "sites": [["Tb", "6c", 0, 0, 0.1208], ["H", "6c", 0, 0, 0.1857], ["H", "6c", 0, 0, 0.4587], ["I", "6c", 0, 0, 0.2753]]}}, "values": {"formation_energy_eV_per_atom": -1.081, "energy_above_hull_meV_per_atom": 0, "band_gap_eV": 1.88, "gap_is_direct": false, "least_direct_gap_eV": 2.24, "density_g_per_cm3": 6.73, "volume_Å3_per_atom": 17.77, "magnetic_order_without_4f_moments": "none", "formation_energy_with_spin_orbit_eV_per_atom": -1.07, "band_gap_with_spin_orbit_eV": 1.86, "least_direct_gap_with_spin_orbit_eV": 2.17, "dimensions_of_bonding": 2, "is_polar": false, "nearest_neighbours_Å": {"Tb–H": 2.23, "Tb–I": 3.1}, "neighbours": {"Tb": "7 H (4 at 2.23 and 3 at 2.42 Å) and 3 I at 3.10 Å", "H1": "4 Tb (1 at 2.23 and 3 at 2.42 Å)", "H2": "3 Tb at 2.23 Å", "I": "3 Tb at 3.10 Å"}, "shortest_distances_of_other_pairs_Å": {"Tb–Tb": 3.86}, "lowest_mixture_of_other_formulas": [{"formula": "TbH3", "space_group": "P-3c1", "share_of_atoms": 0.5, "formation_energy_eV_per_atom": -0.746, "structure_is_from": "the Materials Project"}, {"formula": "TbHI2", "space_group": "R3m", "share_of_atoms": 0.5, "formation_energy_eV_per_atom": -1.415, "structure_is_from": "OQMD"}], "energy_above_that_mixture_meV_per_atom": 0}, "notes_on_the_results": {"notes": ["Through its 7 H and 3 I, Tb shares faces with 6 Tb, and edges with 3 Tb.", "The strongest bonds, judged by their lengths, form layers, and the shortest contact between those is I–I at 4.19 Å.", "The formation energy is relative to hcp Tb (taken without spin, though weak 5d moments would lower that metal by about 20 meV per atom in r²SCAN with 4f frozen), H₂ molecules and solid I₂.", "The relaxed crystal is itself among the listed phases, one built by analogy with a form of TbH₂Br.", "No moments survive from a start with parallel spins.", "The band gap is indirect, from Γ to a point near k = (0.31, 0.33, 1.27). The least direct gap lies at Γ. Here k is in the reciprocal axes of the conventional cell.", "In VASP's r²SCAN, the gap with spin–orbit coupling is 1.91 eV, against 1.93 eV without it."]}, "run_times": {"relaxation_and_ground_state": ["The learned potential PET-OMat, first guess at the structure, which DFT may not use (8 atoms): 10 s on 4 vCPUs (Intel Xeon).", "Our DFT code, r²SCAN+rVV10 single point (8 atoms, 100 k-points, spin-polarised): 10 s on 4 vCPUs (Intel Xeon).", "Our DFT code, r²SCAN+rVV10 relaxation (8 atoms, 100 k-points, 6 steps): 29 s on 4 vCPUs (Intel Xeon).", "Our DFT code, r²SCAN+rVV10 relaxation (8 atoms, 338 k-points, 2 steps): 4 s on 16 vCPUs (Intel Xeon).", "Our DFT code, r²SCAN+rVV10 single point with band energies, 3 runs (8 atoms, 100 k-points): from 8 s (bands at 15 k-points) to 15 s (bands at 11 k-points) on 4 vCPUs (Intel Xeon), summing to 32 s."]}}